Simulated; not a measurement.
{"formula": "LaAgW2O8", "space_group": "P-1", "property": "refractive index and optical absorption", "method": {"name": "r²SCAN by independent particles, moved to HSE06's gap, without excitons, local fields, phonons or spin–orbit coupling", "program": "dft", "known_error": "In our tests on 54 crystals with direct gaps over 1.2 eV, it missed the refractive index measured below the gap by 3% on average, while Abbe numbers were about a quarter too high, and absorption near the edge was often only half the measured."}, "notes": ["If p, d or f levels of W form a band edge, spin–orbit coupling mixes them, which can brighten a weak or forbidden transition, though not one that parity forbids, and can shrink the spread between polarisations. r²SCAN misplaces the f levels of La, so the transitions from or to them are unreliable.", "The onsets share the error of HSE06's gap. In our tests on 25 oxides of early transition metals to which it gave 2 to 4 eV, HSE06 missed the measured gap, mostly an edge of absorption, by 0.4 eV on average, and was usually too wide.", "Coordinates of k are in the reciprocal axes of the conventional cell.", "The remaining notes are on the crystal's structure and ground state.", "r²SCAN puts Cu's and Ag's filled d levels too high, so such a compound's gap is typically 0.8 to 1.5 eV too narrow, and can close."], "values": {"refractive_index_at_long_wavelengths": 2.15, "electronic_permittivity": 4.63, "refractive_index_at_589_nm": 2.22, "refractive_index_at_589_nm_by_polarisation": {"at 19° from b": 2.1, "at 16° from a": 2.2, "nearly perpendicular to the ab plane": 2.36}, "birefringence_at_long_wavelengths": 0.216, "birefringence_at_589_nm": 0.253, "abbe_number": 21, "onset_of_direct_absorption_at_1_per_μm_eV": 3.48, "onset_above_band_gap_eV": 0.35, "onset_of_direct_absorption_at_10_per_μm_eV": 4.02, "direct_absorption_at_589_nm_per_μm": 0, "efficiency_of_an_ideal_solar_cell_0.5_μm_thick_by_direct_absorption_percent": 1.1}, "structure": {"cell": {"a": 5.18, "b": 5.892, "c": 6.502, "alpha": 64.84, "beta": 68.47, "gamma": 87.22}, "sites": [["Ag", "1a", 0, 0, 0], ["La", "1e", 0.5, 0.5, 0], ["W", "2i", 0.2646, 0.8291, 0.4765], ["O", "2i", 0.1253, 0.1806, 0.3197], ["O", "2i", 0.2452, 0.7314, 0.2601], ["O", "2i", 0.2888, 0.5386, 0.7112], ["O", "2i", 0.38, -0.0207, 0.7091]], "relaxed_in": "r²SCAN", "starting_structure": "a calculated one from the Alexandria database"}, "ground_state": {"method": "r²SCAN", "program": "dft", "energy_above_hull_meV_per_atom": 33, "magnetic_order": "none"}, "notes_on_the_results": {"notes": ["Every transition is moved up by 1.08 eV, which makes the least direct gap 3.47 eV, as in HSE06. The band gap in HSE06 is 3.13 eV, and without phonons nothing is absorbed between the two.", "The transition across r²SCAN's least direct gap, at a point near k = (−0.22, 0.48, 0.31), is weak: its Kane energy 2|p|²/m is 0.08 eV, as a mean over polarisations. The first transition at that point whose mean Kane energy is 1 eV or more lies 2.96 eV higher.", "Some polarisation reaches 1 per μm at 3.47 eV, and at 3.87 eV all of them do, a spread of 0.40 eV. The first polarisation lies at 19° from c and the last at 34° from a, 84° apart.", "Up to 10 eV, the mean ε₂, smoothed by 0.1 eV, has peaks of 2.8 at 4.7 eV and 6.6 at 6.5 eV.", "Sunlight (AM1.5G) offers 1.2 mA/cm² above the band gap of 3.13 eV, of which a film 500 nm thick on a mirror, with no reflection at its front, absorbs 0.4 by direct transitions. With only the radiative loss of a perfect absorber with that gap, a film's efficiency would be 1.1%. With so indirect a gap a real film also absorbs with a phonon's help, as silicon does, and could be far more efficient.", "The remaining notes are on the crystal's structure and ground state.", "The crystal lies 33 meV per atom above another structure of this formula, one built by analogy with a form of GdAgW₂O₈, in space group C2/m."]}, "run_times": {"this_property": ["HSE06 single point with band energies (12 atoms, 64 k-points, bands at 2 k-points): 17 s on 16 vCPUs (AMD EPYC).", "r²SCAN single point with independent-particle optics (12 atoms, 120 k-points, 60-point k-mesh for the optics, 112 bands, k·p interpolation between the k-points): 74 s on 4 vCPUs (AMD EPYC).", "r²SCAN single point with independent-particle optics (12 atoms, 120 k-points, 1 k-point for the optics, 40 empty bands): 31 s on 4 vCPUs (AMD EPYC).", "Together these used 12 vCPU-minutes."]}}